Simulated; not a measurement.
{"formula": "NdCo4B4", "space_group": "P4_2/n", "property": "magnetic moments under pressure", "method": {"name": "r²SCAN, from cells of slightly less and more volume with the shape and atoms relaxed, at 0 K", "program": "our DFT code", "known_error": "In our tests of r²SCAN on three strongly magnetic metals, the net moment's fall with pressure was within 12% of the measured one in two of them, but three times too small in YFe₂, and in 29 crystals whose d ln m/d ln V was 1 or more, another meta-GGA found no magnetic order in half, and typically differed by a factor of two in the rest; none of those tests used our PAW files with 4f in the core."}, "notes": ["The remaining notes are on the crystal's structure and ground state.", "Nd is calculated as trivalent, with its 4f electrons held in the core, so their moment and levels are left out. Its PAW file is pslibrary's, regenerated with an added f projector that was set by agreement with VASP."], "caution": "The crystal's structure or ground state is in some doubt; see the notes after the results.", "values": {"log_moment_slope_with_log_volume": 11.8, "hydrostatic_bulk_modulus_GPa": 200}, "structure": {"origin_choice": 2, "cell": {"a": 7.038, "c": 3.764}, "sites": [["Nd", "2a", 0.25, 0.25, 0.25], ["Co", "8g", 0.1085, 0.6355, 0.1451], ["B", "8g", 0.0463, 0.9121, 0.1477]], "relaxed_in": "r²SCAN", "starting_structure": "a measured one from the Crystallography Open Database"}, "ground_state": {"method": "r²SCAN", "program": "our DFT code", "energy_above_hull_meV_per_atom": 0, "magnetic_order_without_4f_moments": "antiferromagnetic", "kind_of_order_is_decided_in_this_method": false}, "notes_on_the_results": {"notes": ["With 2% less and more volume (steps of 0.02 in ln V), and the shape and atoms relaxed, in the same magnetic order, the pressure changes by +4.15 and −3.84 GPa, which is a bulk modulus of 200 GPa. Each 1% of volume changes a by 0.38% and c by 0.24%.", "The integral of the spin density's size, which is 0.25 μB per atom, changes by −26.71% when squeezed and by +20.51% when stretched, so d ln m/d ln V is 11.81.", "The remaining notes are on the crystal's structure and ground state.", "Learned potentials relaxed some other structures of this formula and put them higher, and DFT didn't calculate them, so one may still be lower.", "The magnetic order is undecided, since the lowest states are too close to rank with confidence. DFT often gives a metal weak moments, outside its 4f shells, that the real one lacks, so this one's may not be real."]}, "run_times": {"this_property": ["Our DFT code, r²SCAN relaxation in a fixed cell, 8 runs (36 atoms, 256 k-points, spin-polarised): from 2.8 min (2 steps) to 5.5 min (4 steps) on 16 vCPUs (AMD EPYC), summing to 36 min."]}}